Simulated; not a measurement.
{"material": "amorphous SiO₂/largely crystalline HfO₂ with an oxide layer of Zr, at 10.9×10¹⁴ cations/cm²", "family": "thinner and thicker dipole layers between amorphous silica and largely crystalline hafnia", "design": {"dopant": "Zr", "codopant": null, "share": 50, "cations": 12}, "added_cations_1e14_per_cm2": {"Zr": 10.88}, "method": "Learned potentials made this structure. NEP89 quenched the two films, and PET-MAD relaxed them, and then, with every mass set to 25 u, melted the middle of the stack at 5000 K, held it at 3200 K for 4.5 ps, cooled it to 1400 K in 9 ps and then to 100 K, and relaxed it. r²SCAN at 500 eV (PAW, Γ point, dipole correction) then relaxed it for up to 12 steps, towards 0.12 eV/Å. Atoms tagged 0 stayed where the potentials put them, and those tagged 2 moved as one body. The undoped stacks' and crystalline oxides' values were calculated beforehand in the DFT code, with the same PAW files. A threshold shift is the vacuum step of a blank, which is the same stack with a layer of HfO₂, less this stack's. The blank's layer has as many cations as this one. What HSE06 adds to the blank is taken from a blank with eight. No cell was tested for whether bonds still join the silica to the hafnia.", "check_against_measurements": "At this dose the method failed its check. With La, Al and Y, mean shifts from the blank were 0.37 V off, where predicting no shift gives 0.29, though the three came out in the measured order. From the stack with no layer, which wasn't the check's zero, they were 0.20 V off. The measured values were interpolated or scaled from other doses, and the other elements and quantities are unchecked at this one. No measured shift was compared for Zr.", "limits": "There is no silicon channel, gate metal or fixed charge, and the layer was put at the interface by hand. The potentials have no explicit long-range electrostatics. PET-MAD's energies favour large dipoles more than r²SCAN's do, so it probably exaggerates differences between layers. The slab's free faces can set its gap. The melt's height is fixed by an assumed volume for each oxide, which the added thickness mostly repeats.", "note": "This is one small glass. Its step scatters from glass to glass by 0.6 to 1.2 V, depending on the layer, so only the mean of many is a prediction. A state's shares are as the DFT code divides it among the atoms, and another division would give other shares.", "zero_of_the_shifts": "The blank only adds HfO₂ to HfO₂, which should shift nothing, yet its vacuum step lies 0.41 ± 0.05 V from that of the stack with no layer, for an unknown cause. So the zero of these shifts is unsure by about that much, and those from the blank were mostly more negative than the measured ones. This layer's mean shift is negative from the blank and positive from the stack with no layer, so the calculation doesn't show which way it moves a threshold.", "threshold_shift_of_all_cells_V": {"mean": -0.118, "standard_error": 0.066, "cells": 128, "mean_from_the_stack_with_no_layer": 0.292}, "r2SCAN": {"vacuum_step_hafnia_less_silica_eV": -0.478, "slab_gap_eV": 3.574, "highest_filled_state_shares": {"Si": 0.0, "O": 0.95, "Hf": 0.05, "Zr": 0.0}, "lowest_empty_state_shares": {"Si": 0.01, "O": 0.32, "Hf": 0.03, "Zr": 0.64}, "threshold_shift_V": -1.275, "largest_force_left_eV_per_angstrom": 0.898, "dopants": {"Zr": {"effective_coordination_number": 5.6, "oxygen_bond_angstrom": 2.11, "share_of_its_oxygens_on_Si": 0.26, "share_of_its_oxygens_on_Hf": 0.46}}, "Si_O_Si_bridges": 43, "oxygens_on_one_Si": 10, "O_O_bonds": 0}, "structure_from_the_learned_potentials": {"cell_angstrom": [10.5, 10.5, 31.0], "elements": "Si O O O O O O O O O Si O Si O O Si Si Si O O O O Si O O O O O Si O O Si O O O Si Si O O O O O O O O Si O Si O O Si Si Si O Si Si Si Si O O Si O O Si O O O Si O O Si O O O Hf Hf Hf O O Hf Hf O O O O Hf O O O Hf O O Hf O O O Hf O O Hf Hf Hf O Hf O O O O Hf O Hf O O O Hf Hf O O O O Hf O Hf O Hf O O O O Hf O O O O O O O Hf O O O O Hf Hf Zr O O Zr O O O O O O O Zr O O Zr Zr Zr O Zr O O O Zr Zr O O O Zr O O O O O Zr Zr O", "tags": "101111111000101100001001001001001111110001001000101111111000110011000111211211111111222211121212121221211221222221112122212122121222112111211222111111111111111111111111111111111111", "positions_angstrom": [[6.679, 4.309, 11.678], [1.604, 3.578, 8.892], [9.071, 1.55, 9.948], [10.266, 3.72, 10.724], [7.424, 5.657, 12.176], [8.091, 9.706, 10.131], [7.142, 0.356, 12.409], [5.413, 4.671, 10.754], [5.579, 9.36, 10.84], [5.848, 6.997, 9.255], [1.526, 3.075, 7.359], [8.261, 9.441, 5.628], [8.992, 2.784, 10.98], [1.726, 1.472, 7.293], [9.746, 6.88, 12.265], [0.508, 7.828, 11.934], [8.939, 3.014, 6.274], [4.393, 4.19, 7.301], [9.164, 0.213, 7.751], [5.529, 4.785, 6.242], [4.184, 1.054, 10.565], [5.599, 0.946, 6.456], [9.341, 0.075, 6.133], [0.419, 1.234, 13.269], [7.541, 5.536, 7.812], [2.897, 3.779, 6.695], [4.082, 2.358, 12.9], [0.413, 10.182, 5.871], [8.28, 0.438, 9.071], [1.851, 7.22, 12.545], [4.138, 5.215, 8.534], [7.196, 8.347, 6.26], [1.882, 5.084, 11.027], [7.562, 8.267, 12.249], [0.848, 0.098, 10.625], [1.012, 0.126, 12.279], [1.473, 9.348, 9.744], [6.4, 3.455, 13.02], [1.435, 9.415, 8.111], [3.192, 10.084, 6.223], [8.231, 4.339, 5.57], [8.911, 2.531, 12.573], [5.116, 2.912, 7.996], [6.744, 0.899, 8.786], [8.359, 6.845, 10.029], [7.1, 5.345, 6.252], [7.702, 2.66, 7.297], [7.386, 6.855, 8.756], [3.002, 9.168, 10.234], [7.171, 6.848, 5.572], [1.342, 3.696, 10.464], [4.805, 5.879, 9.861], [3.278, 1.57, 11.792], [7.628, 3.561, 10.602], [4.355, 10.031, 10.04], [8.259, 6.889, 11.636], [7.069, 9.617, 11.402], [1.708, 10.411, 6.855], [7.702, 8.119, 7.789], [9.097, 1.572, 5.482], [2.328, 4.062, 18.463], [3.11, 5.275, 13.411], [4.488, 10.1, 8.452], [6.295, 1.896, 7.594], [0.639, 8.073, 10.328], [2.618, 0.25, 12.508], [5.653, 8.899, 6.278], [4.717, 10.113, 6.843], [10.487, 3.394, 6.785], [2.083, 2.502, 11.24], [2.773, 5.995, 12.009], [3.879, 6.605, 10.978], [4.642, 5.954, 25.518], [8.652, 2.25, 15.396], [5.146, 5.727, 19.915], [6.081, 9.457, 23.991], [0.065, 2.402, 19.806], [2.245, 5.235, 17.391], [1.057, 9.117, 21.583], [7.536, 0.508, 21.485], [2.411, 7.602, 21.301], [3.729, 3.967, 19.298], [6.791, 0.406, 17.372], [6.216, 6.006, 21.844], [2.2, 5.956, 25.466], [0.83, 2.456, 23.986], [9.893, 9.455, 25.518], [4.966, 0.706, 23.7], [3.594, 5.83, 21.217], [4.992, 2.369, 20.229], [7.16, 6.285, 19.652], [10.215, 7.706, 23.703], [5.295, 10.458, 16.159], [4.967, 7.705, 23.704], [3.83, 2.719, 21.702], [10.216, 4.206, 23.702], [8.026, 7.343, 18.078], [2.2, 2.456, 25.459], [3.963, 8.487, 20.409], [8.746, 4.204, 25.095], [6.084, 2.455, 23.996], [7.578, 4.416, 21.39], [9.893, 5.955, 25.517], [7.621, 7.716, 21.286], [1.562, 7.172, 19.482], [4.966, 4.204, 23.703], [2.242, 0.703, 23.504], [1.092, 5.919, 21.835], [0.831, 5.956, 23.992], [2.2, 9.459, 25.464], [3.494, 4.203, 25.092], [7.451, 2.458, 25.474], [7.494, 4.201, 23.511], [9.252, 3.96, 20.38], [2.439, 4.094, 21.5], [10.251, 5.88, 20.222], [7.494, 0.711, 23.511], [9.349, 7.712, 19.828], [7.493, 7.705, 23.51], [4.641, 9.455, 25.515], [3.494, 0.704, 25.089], [0.939, 2.67, 21.655], [6.08, 5.954, 23.994], [6.2, 0.768, 20.02], [3.495, 7.704, 25.093], [7.451, 9.459, 25.464], [6.299, 9.384, 21.864], [2.244, 4.207, 23.505], [0.956, 0.581, 19.339], [8.745, 7.705, 25.094], [9.894, 2.454, 25.515], [10.215, 0.705, 23.7], [8.984, 7.46, 16.137], [6.675, 2.47, 21.834], [4.642, 2.453, 25.518], [6.164, 3.983, 19.886], [4.139, 9.384, 17.603], [5.177, 9.623, 19.38], [7.451, 5.956, 25.466], [9.168, 1.009, 20.338], [8.824, 9.394, 21.623], [2.243, 7.705, 23.509], [0.831, 9.456, 23.99], [8.746, 0.705, 25.094], [9.026, 4.367, 16.947], [6.539, 7.997, 16.761], [10.423, 4.379, 15.529], [8.7, 0.784, 16.983], [3.617, 6.931, 15.822], [1.758, 2.624, 18.036], [5.861, 1.7, 15.138], [0.33, 9.221, 12.773], [3.893, 0.969, 19.128], [9.414, 9.475, 17.918], [9.632, 5.741, 18.223], [10.226, 9.603, 20.149], [1.173, 7.173, 15.993], [4.345, 4.437, 15.743], [7.384, 1.858, 13.693], [7.404, 8.231, 14.877], [2.374, 0.591, 17.783], [4.553, 6.575, 18.237], [2.228, 5.412, 15.261], [1.592, 9.218, 17.459], [0.442, 0.794, 16.26], [9.334, 2.59, 17.963], [5.49, 6.101, 16.18], [10.444, 8.863, 16.194], [8.844, 6.066, 21.711], [1.247, 4.356, 19.69], [8.81, 9.933, 15.32], [0.273, 2.309, 14.91], [6.947, 8.684, 19.398], [7.258, 5.344, 17.05], [6.438, 6.56, 14.543], [3.531, 1.084, 16.08], [5.895, 9.484, 14.624], [2.677, 7.47, 17.588], [4.087, 2.702, 14.819], [2.086, 3.231, 14.978]]}, "structure_after_r2SCAN": {"cell_angstrom": [10.5, 10.5, 31.0], "elements": "Si O O O O O O O O O Si O Si O O Si Si Si O O O O Si O O O O O Si O O Si O O O Si Si O O O O O O O O Si O Si O O Si Si Si O Si Si Si Si O O Si O O Si O O O Si O O Si O O O Hf Hf Hf O O Hf Hf O O O O Hf O O O Hf O O Hf O O O Hf O O Hf Hf Hf O Hf O O O O Hf O Hf O O O Hf Hf O O O O Hf O Hf O Hf O O O O Hf O O O O O O O Hf O O O O Hf Hf Zr O O Zr O O O O O O O Zr O O Zr Zr Zr O Zr O O O Zr Zr O O O Zr O O O O O Zr Zr O", "tags": "101111111000101100001001001001001111110001001000101111111000110011000111211211111111222211121212121221211221222221112122212122121222112111211222111111111111111111111111111111111111", "positions_angstrom": [[6.741, 4.316, 11.649], [1.604, 3.578, 8.892], [9.068, 1.494, 10.027], [10.411, 3.532, 10.949], [7.376, 5.708, 12.227], [8.144, 9.598, 9.98], [7.187, 0.466, 12.044], [5.521, 4.659, 10.655], [5.647, 9.175, 10.755], [5.848, 6.997, 9.255], [1.526, 3.075, 7.359], [8.261, 9.441, 5.628], [9.043, 2.688, 11.121], [1.726, 1.472, 7.293], [9.743, 6.814, 12.232], [0.587, 7.646, 11.951], [8.939, 3.014, 6.274], [4.393, 4.19, 7.301], [9.164, 0.213, 7.751], [5.529, 4.785, 6.242], [4.364, 0.903, 10.615], [5.599, 0.946, 6.456], [9.341, 0.075, 6.133], [0.431, 1.132, 13.077], [7.541, 5.536, 7.812], [2.897, 3.779, 6.695], [4.026, 2.396, 12.728], [0.413, 10.182, 5.871], [8.28, 0.438, 9.071], [1.749, 6.753, 12.672], [4.138, 5.215, 8.534], [7.196, 8.347, 6.26], [2.162, 4.724, 11.117], [7.643, 8.337, 12.196], [0.826, -0.133, 10.605], [1.093, -0.014, 12.226], [1.531, 9.197, 9.722], [6.368, 3.415, 12.896], [1.435, 9.415, 8.111], [3.192, 10.084, 6.223], [8.231, 4.339, 5.57], [8.889, 2.499, 12.746], [5.116, 2.912, 7.996], [6.744, 0.899, 8.786], [8.353, 6.814, 10.035], [7.1, 5.345, 6.252], [7.702, 2.66, 7.297], [7.386, 6.855, 8.756], [3.066, 9.054, 10.198], [7.171, 6.848, 5.572], [1.439, 3.467, 10.476], [4.828, 5.864, 9.846], [3.346, 1.422, 11.735], [7.819, 3.638, 10.65], [4.423, 9.91, 10.027], [8.251, 6.888, 11.643], [7.12, 9.612, 11.24], [1.708, 10.411, 6.855], [7.702, 8.119, 7.789], [9.097, 1.572, 5.482], [1.879, 4.395, 17.956], [3.39, 5.125, 13.452], [4.488, 10.1, 8.452], [6.295, 1.896, 7.594], [0.836, 7.843, 10.359], [2.7, 0.1, 12.461], [5.653, 8.899, 6.278], [4.717, 10.113, 6.843], [10.487, 3.394, 6.785], [2.123, 2.13, 10.974], [2.941, 5.749, 12.053], [3.884, 6.546, 10.992], [4.194, 6.292, 24.987], [8.274, 2.688, 15.207], [4.682, 6.08, 19.41], [5.633, 9.795, 23.46], [-0.391, 2.74, 19.353], [1.724, 5.593, 16.912], [0.63, 9.444, 21.054], [7.108, 0.834, 20.97], [1.985, 7.924, 20.798], [3.251, 4.33, 18.832], [6.328, 0.688, 17.091], [5.768, 6.358, 21.306], [1.753, 6.294, 24.936], [0.383, 2.794, 23.455], [9.445, 9.794, 24.987], [4.518, 1.045, 23.169], [3.152, 6.16, 20.742], [4.55, 2.706, 19.727], [6.71, 6.595, 19.102], [9.767, 8.044, 23.172], [4.866, 10.865, 15.792], [4.52, 8.043, 23.173], [3.381, 3.043, 21.19], [9.769, 4.545, 23.171], [7.597, 7.64, 17.55], [1.753, 2.794, 24.928], [3.559, 8.76, 19.9], [8.299, 4.542, 24.564], [5.636, 2.794, 23.465], [7.118, 4.755, 20.867], [9.445, 6.293, 24.986], [7.18, 8.053, 20.756], [1.126, 7.508, 18.974], [4.519, 4.542, 23.172], [1.794, 1.041, 22.973], [0.642, 6.253, 21.302], [0.384, 6.295, 23.461], [1.753, 9.797, 24.933], [3.047, 4.541, 24.561], [7.004, 2.796, 24.943], [7.047, 4.539, 22.98], [8.811, 4.285, 19.936], [2.003, 4.43, 20.98], [9.799, 6.207, 19.696], [7.046, 1.049, 22.98], [8.916, 8.034, 19.266], [7.046, 8.043, 22.979], [4.194, 9.793, 24.984], [3.047, 1.042, 24.558], [0.488, 3.012, 21.178], [5.633, 6.292, 23.462], [5.731, 1.086, 19.569], [3.048, 8.042, 24.562], [7.003, 9.797, 24.933], [5.872, 9.715, 21.337], [1.797, 4.545, 22.974], [0.541, 0.949, 18.896], [8.298, 8.043, 24.563], [9.447, 2.792, 24.984], [9.767, 1.043, 23.169], [8.539, 7.994, 15.567], [6.229, 2.813, 21.307], [4.194, 2.791, 24.987], [5.697, 4.332, 19.367], [3.676, 9.698, 17.12], [4.772, 9.939, 18.887], [7.004, 6.295, 24.935], [8.684, 1.309, 19.724], [8.403, 9.722, 21.083], [1.796, 8.043, 22.978], [0.384, 9.794, 23.459], [8.299, 1.043, 24.563], [8.571, 4.662, 16.381], [6.055, 8.386, 16.286], [10.05, 4.765, 15.04], [8.245, 1.18, 16.752], [3.072, 7.151, 15.329], [1.361, 2.971, 17.464], [5.528, 2.16, 15.046], [0.522, 9.038, 12.806], [3.471, 1.31, 18.616], [8.999, 9.861, 17.423], [9.174, 6.037, 17.698], [9.81, 9.916, 19.623], [0.674, 7.589, 15.554], [4.174, 4.581, 15.901], [7.048, 1.676, 13.695], [6.907, 8.617, 14.459], [1.936, 0.953, 17.314], [4.093, 6.943, 17.731], [1.592, 5.725, 14.857], [1.126, 9.579, 17.023], [0.003, 1.107, 15.835], [8.918, 2.999, 17.592], [4.975, 6.442, 15.732], [10.059, 9.357, 15.679], [8.392, 6.415, 21.169], [0.784, 4.661, 19.177], [8.24, 10.577, 14.88], [-0.174, 2.548, 14.39], [6.519, 8.991, 18.895], [6.91, 5.828, 16.426], [5.763, 7.096, 14.034], [3.119, 1.466, 15.653], [5.699, 10.234, 14.126], [2.208, 7.832, 17.114], [3.743, 3.19, 14.557], [1.64, 3.57, 14.496]]}, "run_times": ["melt and quench of 2 cells with the learned potential PET-MAD, 64 runs (180 atoms): 3,702 to 5,894 s each on 4 vCPUs (AMD EPYC, Intel Xeon).", "r²SCAN relaxation, 128 runs (180 atoms): 91 to 1,520 s each on 16 vCPUs (AMD EPYC, Intel Xeon).", "HSE06 single point, 4 runs (180 atoms): 464 to 622 s each on 16 vCPUs (AMD EPYC)."]}